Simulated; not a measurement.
{"formula": "VMn2Pd5", "space_group": "Pbam", "property": "plasma frequency and Fermi velocity", "method": {"name": "r²SCAN", "program": "The DFT code and BoltzTraP2 26.3.1", "known_error": "In our tests on 28 metals, its plasma frequencies missed the measured ones by 13% in the median and were mostly too high, most of all in the magnets Fe and FeSn, at 1.7 and 2.6 times the measured."}, "notes": ["BoltzTraP2 interpolated the bands from 1040 irreducible k-points. The sums over the Fermi surface are at 300 K, without spin–orbit coupling. The plasma frequency is Drude's, unscreened. All electrons are taken to have one mean free path λ, which isn't calculated. Correlations that make electrons heavier are left out.", "These are the figures of the magnetic order that is given, and can change much with that order.", "The remaining notes are on the crystal's structure and ground state.", "r²SCAN can give a metal moments that are too large, or that the real one lacks, and can choose the wrong order."], "values": {"plasma_frequency_eV": 3.71, "rms_fermi_velocity_1e5_m_per_s": 3.41, "resistivity_times_mean_free_path_1e-16_ohm_m2": 15.5, "lowest_plasma_frequency_eV": 3.3, "highest_plasma_frequency_eV": 4.31, "resistivity_times_mean_free_path_along_best_axis_1e-16_ohm_m2": 12.2, "resistivity_times_mean_free_path_along_worst_axis_1e-16_ohm_m2": 19.4, "spin_polarisation_of_current_percent": 43}, "structure": {"cell": {"a": 5.481, "b": 10.958, "c": 3.929}, "sites": [["V", "2a", 0, 0, 0], ["Mn", "4h", 0.2258, 0.3696, 0.5], ["Pd", "2c", 0, 0.5, 0], ["Pd", "4g", 0.0266, 0.7551, 0], ["Pd", "4h", 0.2271, 0.1173, 0.5]], "relaxed_in": "r²SCAN", "starting_structure": "a calculated one from the Alexandria database"}, "ground_state": {"method": "r²SCAN", "program": "dft", "energy_above_hull_meV_per_atom": 30, "magnetic_order": "ferrimagnetic"}, "notes_on_the_results": {"notes": ["The plasma frequency is 4.31 eV along a, 3.45 along b and 3.30 along c, with a root mean square of 3.71.", "The resistivity times λ is 12.2 × 10⁻¹⁶ Ω m² along a, 16.6 along c and 19.4 along b, with a harmonic mean of 15.5.", "The mean plasma frequency is 3.14 eV for the majority spin and 1.98 eV for the minority spin, which add in squares. In these sums the two spins have 0.13 and 0.54 states per eV and atom, with root-mean-square velocities of 6.52 and 2.03 × 10⁵ m/s. With one relaxation time, the current's spin polarisation is 43%, in favour of the majority spin."]}, "run_times": {"this_property": ["r²SCAN single point with band energies, 14 runs (16 atoms, 378 k-points, spin-polarised): from 43 s (bands at 64 k-points) to 2.0 min (bands at 196 k-points) on 16 vCPUs, summing to 15 min.", "BoltzTraP2, band interpolation and Boltzmann transport, 4 runs (16 atoms): from 11 s (18 bands, 64 irreducible k-points) to 21 s (19 bands, 1,040 irreducible k-points) on 4 vCPUs (AMD EPYC), summing to 59 s.", "Together these used 4.1 vCPU-hours."]}}